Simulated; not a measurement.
{"material": "Hf0.5Zr0.5O2 with Si on 6.25% of the cation sites, as a (001) film at -2% biaxial strain", "series": ["Hf0.5Zr0.5O2 with 2 Si on cation sites, in a cell of 32 formula units, as a (001) film: the strain changes", "Fluorite oxides with 2 Si on cation sites, in a cell of 32 formula units, as a (001) film at -2% strain: the host changes", "Hf0.5Zr0.5O2 with 2 X on cation sites, in a cell of 32 formula units, as a (001) film at -2% strain: the element X changes", "Hf0.5Zr0.5O2 with n Si on cation sites, in a cell of 32 formula units, as a (001) film at -2% strain: the number n changes"], "method": "Plane-wave PAW DFT in our DFT code, with static nuclei, in a neutral periodic cell of 32 formula units, Hf15Zr15Si2O64. Structures were searched with the learned potential PET-MAD, which also proposed the steps, and relaxed on r²SCAN+rVV10's forces at the k-point (¼, ¼, ¼). Values in r²SCAN, PBEsol and LDA are each relaxed again in that functional, on its own lattice, and HSE06's are single points on the r²SCAN+rVV10 structures. Energies, gaps and charges are taken on four k-points that include Γ, after a search for lower electronic states, which also tries spin in the main method, and in the others if the gap is narrow. A gap is between the last filled and the first empty level there, a defect's included. The smooth cutoff is centred at 570 eV, or 510 eV in HSE06. The film is a bulk cell with no surfaces, whose plane is held at this strain from the same composition's stress-free polar phase (positive is tensile). It can stretch and shear out of that plane. The polar phase's long axis is a, its polar and spacer layers alternate along b, and its polar axis is c. Space groups are those of the pure oxides. Each phase was tested for a plateau by relaxing its atoms further, towards 0.001 eV/Å, and then its cell if they moved, and any fall of over 0.5 meV per formula unit was kept. The cations are in one fixed quasi-random arrangement. Coordinations are Hoppe's effective ones, with their weighted bond lengths. The search for the tetragonal phase leans against forms in which Hf and Zr lose their eighth bond, and of two searches for a sevenfold phase, one that keeps it whole is preferred to one that half collapses. Each rival phase is clamped to the same plane, in the lowest of the orientations that fit it best. The polar phase has the film's named orientation, and is listed again in its own lowest one, which is the fair match for its rivals. Lattices are in the first one's axes. The orientations that are tried follow the pure phase's shape and symmetry, so with dopants or vacancies an untried one can lie lower. The other methods keep the main one's orientations, which needn't be their lowest, as the functionals differ in how far they favour a denser one. A phase that wasn't found may last in an orientation that fits less well. Two cells' levels are lined up by the mean electrostatic potential at their O atoms. There is no vibrational, surface or interface energy.", "known_errors": ["The checks against measurements give mean differences, for r²SCAN+rVV10 unless another method is named. Our marks were set beforehand. A value's is in brackets, and changes between compositions or stresses have to be within 50% of their size, with 80% going the right way.", "The polar phase's lattice constants, against measured ones of HfO2 with Ce, Y or Zr and of ZrO2: 0.6% off on 16 values (mark 1%). This met our marks.", "The HSE06 gap, against a film of Hf0.5Zr0.5O2: 6% too high on 1 value (mark 10%). This met our marks.", "The tetragonal phase's energy over the monoclinic's at 0 K, against the heats of that change in hot HfO2 and ZrO2: 28% too high on 2 values (mark 30%); the change is 98% off. This missed our marks.", "Whether the dopants with which one lab found a high remanent polarisation (Y, La, Sr, Ba, Nd, Sm and Er) favour polar over monoclinic HfO2, at 6.25%, more than those with a low one (Al, Ga, In, Mg, Co and Ni): 42 of 42 pairs go the right way. This met our marks. The order within either group wasn't tested.", "Which way HfO2's phases move with more Y, Sr, Ba, Mg or Ce, against experiment: 5 of 6 go the right way. This met our marks. The wrong one is Mg's.", "Other dopants weren't checked, nor the effects of vacancies or strain.", "VASP's r²SCAN+rVV10 differs by 6% on 23 energies (of 36 meV per formula unit on average).", "In undoped crystals, on 33 energies (of 47 meV per formula unit on average), the differences from the RPA are 6% for r²SCAN+rVV10, 33% for r²SCAN, 13% for PBEsol, 35% for LDA and 50% for HSE06.", "A doped cell's stress-free phases are searched twice, the second time harder. So a lower form may remain.", "Another quasi-random arrangement of the dopants changed 84 energies between phases by 24% on average, and 28 meV per formula unit at most."], "doubts": ["Some of these results are doubtful; see the notes after them."], "energy_over_the_polar_phase_meV_per_formula_unit": {"monoclinic (P2₁/c)": {"r²SCAN+rVV10": -35.1, "r²SCAN": -45.6, "PBEsol": -37.4, "LDA": -26.6, "HSE06": -61.6, "methods_agree_on_the_sign": "yes"}, "antipolar orthorhombic (Pbca)": {"r²SCAN+rVV10": -11.5, "r²SCAN": -0.3, "PBEsol": -1.7, "LDA": -6.6, "HSE06": -0.3, "methods_agree_on_the_sign": "too close to tell"}, "tetragonal (P4₂/nmc)": {"r²SCAN+rVV10": -46.5, "r²SCAN": -40.9, "PBEsol": -34.6, "LDA": -40.9, "HSE06": -49.4, "methods_agree_on_the_sign": "yes"}, "best-oriented polar": {"r²SCAN+rVV10": -8.9, "r²SCAN": -5.2, "PBEsol": -0.8, "LDA": -0.9, "HSE06": -4.8, "methods_agree_on_the_sign": "too close to tell"}}, "lowest_of_these": {"r²SCAN+rVV10": "tetragonal", "r²SCAN": "monoclinic", "PBEsol": "monoclinic", "LDA": "tetragonal", "HSE06": "monoclinic"}, "phases": {"polar orthorhombic (Pca2₁)": {"search": "PET-MAD relaxed 17 starts, of which 17 kept this phase, and r²SCAN+rVV10 refined 1.", "r²SCAN+rVV10": {"a_b_c_A": [5.188, 4.922, 5.105], "angles_deg": [90.0, 90.7, 90.0], "volume_per_cation_site_A3": 32.59, "by_element": {"Si": {"coordination": 4.9, "bond_A": 1.738, "bader_charge_e": 3.3}, "Hf": {"coordination": 6.5, "bond_A": 2.108, "bader_charge_e": 2.73}, "Zr": {"coordination": 6.6, "bond_A": 2.121, "bader_charge_e": 2.69}, "O": {"coordination": 3.1, "bond_A": 2.07, "bader_charge_e": -1.37}}, "mean_anion_shifts_from_fluorite_A": {"tetragonal_along_a": 0.368, "polar_along_c": 0.238, "antipolar_along_c": 0.248}, "mean_stress_in_the_plane_GPa": -8.7, "rms_shift_from_the_pure_phase_A": 0.2}, "r²SCAN": {"a_b_c_A": [5.213, 4.934, 5.116], "angles_deg": [89.9, 90.9, 90.0]}, "PBEsol": {"a_b_c_A": [5.177, 4.918, 5.086], "angles_deg": [90.9, 89.9, 90.0]}, "LDA": {"a_b_c_A": [5.122, 4.88, 5.049], "angles_deg": [90.9, 90.0, 90.0]}, "gap_eV": {"r²SCAN+rVV10": 4.39, "r²SCAN": 4.42, "PBEsol": 3.95, "LDA": 3.93, "HSE06": 5.54}}, "monoclinic (P2₁/c)": {"search": "PET-MAD relaxed 20 starts, of which 20 kept this phase, and r²SCAN+rVV10 refined 4.", "r²SCAN+rVV10": {"a_b_c_A": [5.188, 4.922, 5.404], "angles_deg": [90.4, 99.6, 90.0], "volume_per_cation_site_A3": 34.02, "by_element": {"Si": {"coordination": 4.7, "bond_A": 1.734, "bader_charge_e": 3.3}, "Hf": {"coordination": 6.4, "bond_A": 2.108, "bader_charge_e": 2.72}, "Zr": {"coordination": 6.4, "bond_A": 2.119, "bader_charge_e": 2.68}, "O": {"coordination": 3.1, "bond_A": 2.07, "bader_charge_e": -1.37}}, "mean_stress_in_the_plane_GPa": -4.1}, "r²SCAN": {"a_b_c_A": [5.213, 4.934, 5.426], "angles_deg": [90.2, 99.7, 90.0]}, "PBEsol": {"a_b_c_A": [5.177, 4.918, 5.398], "angles_deg": [90.4, 99.9, 90.0]}, "LDA": {"a_b_c_A": [5.122, 4.88, 5.352], "angles_deg": [90.4, 99.9, 90.0]}, "gap_eV": {"r²SCAN+rVV10": 4.56, "r²SCAN": 4.61, "PBEsol": 4.0, "LDA": 4.0, "HSE06": 5.72}, "last_filled_and_first_empty_levels'_shifts_from_the_polar_phase_eV": {"HSE06": [-0.15, 0.03]}}, "antipolar orthorhombic (Pbca)": {"search": "PET-MAD relaxed 19 starts, of which 19 kept this phase, and r²SCAN+rVV10 refined 4.", "r²SCAN+rVV10": {"a_b_c_A": [5.188, 4.922, 5.095], "angles_deg": [90.0, 90.3, 90.0], "volume_per_cation_site_A3": 32.53, "by_element": {"Si": {"coordination": 4.7, "bond_A": 1.758, "bader_charge_e": 3.28}, "Hf": {"coordination": 6.7, "bond_A": 2.124, "bader_charge_e": 2.73}, "Zr": {"coordination": 6.7, "bond_A": 2.136, "bader_charge_e": 2.69}, "O": {"coordination": 3.2, "bond_A": 2.085, "bader_charge_e": -1.37}}, "mean_stress_in_the_plane_GPa": -3.7}, "r²SCAN": {"a_b_c_A": [5.213, 4.934, 5.105], "angles_deg": [90.0, 90.3, 90.0]}, "PBEsol": {"a_b_c_A": [5.177, 4.918, 5.089], "angles_deg": [90.0, 90.3, 90.0]}, "LDA": {"a_b_c_A": [5.122, 4.88, 5.051], "angles_deg": [90.0, 90.2, 90.0]}, "gap_eV": {"r²SCAN+rVV10": 4.17, "r²SCAN": 4.17, "PBEsol": 3.62, "LDA": 3.62, "HSE06": 5.3}, "last_filled_and_first_empty_levels'_shifts_from_the_polar_phase_eV": {"HSE06": [0.04, -0.2]}}, "tetragonal (P4₂/nmc)": {"search": "PET-MAD relaxed 26 starts, of which 26 kept this phase, and r²SCAN+rVV10 refined 3.", "r²SCAN+rVV10": {"a_b_c_A": [5.188, 4.922, 5.232], "angles_deg": [85.9, 89.1, 90.0], "volume_per_cation_site_A3": 33.31, "by_element": {"Si": {"coordination": 4.0, "bond_A": 1.665, "bader_charge_e": 3.31}, "Hf": {"coordination": 6.3, "bond_A": 2.113, "bader_charge_e": 2.73}, "Zr": {"coordination": 6.6, "bond_A": 2.141, "bader_charge_e": 2.69}, "O": {"coordination": 3.0, "bond_A": 2.07, "bader_charge_e": -1.37}}, "mean_stress_in_the_plane_GPa": -1.1, "rms_shift_from_the_pure_phase_A": 0.32, "share_of_Hf_and_Zr_with_eight_bonds_of_those_that_vacancies_allow": 0.4}, "r²SCAN": {"a_b_c_A": [5.213, 4.934, 5.251], "angles_deg": [85.6, 88.8, 90.0]}, "PBEsol": {"a_b_c_A": [5.177, 4.918, 5.224], "angles_deg": [85.6, 89.0, 90.0]}, "LDA": {"a_b_c_A": [5.122, 4.88, 5.168], "angles_deg": [85.9, 89.3, 90.0]}, "gap_eV": {"r²SCAN+rVV10": 4.58, "r²SCAN": 4.56, "PBEsol": 4.05, "LDA": 4.07, "HSE06": 5.75}, "last_filled_and_first_empty_levels'_shifts_from_the_polar_phase_eV": {"HSE06": [-0.19, 0.01]}}, "best-oriented polar": {"search": "PET-MAD relaxed 28 starts, of which 26 kept this phase, and r²SCAN+rVV10 refined 4.", "r²SCAN+rVV10": {"a_b_c_A": [5.188, 4.922, 5.096], "angles_deg": [91.0, 89.6, 90.0], "volume_per_cation_site_A3": 32.53, "by_element": {"Si": {"coordination": 4.9, "bond_A": 1.773, "bader_charge_e": 3.29}, "Hf": {"coordination": 6.6, "bond_A": 2.112, "bader_charge_e": 2.72}, "Zr": {"coordination": 6.6, "bond_A": 2.126, "bader_charge_e": 2.69}, "O": {"coordination": 3.1, "bond_A": 2.076, "bader_charge_e": -1.37}}, "mean_stress_in_the_plane_GPa": -7.2}, "r²SCAN": {"a_b_c_A": [5.213, 4.934, 5.108], "angles_deg": [91.0, 89.5, 90.0]}, "PBEsol": {"a_b_c_A": [5.177, 4.918, 5.091], "angles_deg": [91.1, 89.7, 90.0]}, "LDA": {"a_b_c_A": [5.122, 4.88, 5.053], "angles_deg": [91.2, 89.8, 90.0]}, "gap_eV": {"r²SCAN+rVV10": 4.52, "r²SCAN": 4.54, "PBEsol": 3.95, "LDA": 3.95, "HSE06": 5.67}, "last_filled_and_first_empty_levels'_shifts_from_the_polar_phase_eV": {"HSE06": [-0.04, 0.09]}}, "non-polar orthorhombic (Pbcn)": {"not_found": "It wasn't found without stress, so it wasn't tried as a film."}}, "r²SCAN+rVV10_structure_of_the_polar_phase": {"cell_A": [[10.376, 0.0, 0.0], [0.0, 9.845, 0.0], [-0.134, -0.003, 10.209]], "fractional_positions": {"Si": "0.0502 0.9650 0.9828; 0.2134 0.4952 0.2651", "Hf": "0.0135 0.0140 0.5063; 0.9816 0.2385 0.7621; 0.0091 0.5061 0.4962; 0.9896 0.7654 0.2647; 0.2623 0.2421 0.5038; 0.2604 0.7306 0.4798; 0.4822 0.2568 0.2533; 0.4792 0.2462 0.7535; 0.5276 0.5112 0.9942; 0.5153 0.5063 0.4966; 0.4870 0.7446 0.2461; 0.7272 0.0102 0.7516; 0.7654 0.2390 0.0006; 0.7651 0.2404 0.5019; 0.7738 0.7523 0.0039", "Zr": "0.9834 0.2352 0.2462; 0.0208 0.5098 0.0101; 0.9836 0.7416 0.7463; 0.2371 0.0124 0.2468; 0.2394 0.0000 0.7504; 0.2621 0.2541 0.0132; 0.2272 0.5090 0.7409; 0.2756 0.7264 0.9997; 0.5059 0.0104 0.0004; 0.5122 0.0114 0.4970; 0.4802 0.7383 0.7395; 0.7326 0.0189 0.2431; 0.7428 0.5114 0.2522; 0.7367 0.5111 0.7504; 0.7577 0.7461 0.5013", "O": "0.1413 0.1561 0.1407; 0.1159 0.1414 0.3863; 0.1351 0.1455 0.6387; 0.0835 0.1081 0.8993; 0.0752 0.4121 0.1930; 0.1850 0.4094 0.4177; 0.0644 0.4043 0.6670; 0.1734 0.3954 0.9097; 0.1788 0.6087 0.1307; 0.1114 0.6253 0.3594; 0.1277 0.6477 0.6149; 0.1163 0.6425 0.8773; 0.0695 0.9110 0.1377; 0.1557 0.8849 0.3903; 0.0691 0.9071 0.6719; 0.1814 0.8940 0.9214; 0.3859 0.1212 0.1316; 0.3611 0.1059 0.3791; 0.3832 0.1056 0.6294; 0.3475 0.1173 0.8810; 0.3130 0.3738 0.1916; 0.4320 0.3360 0.4365; 0.3155 0.3432 0.6766; 0.4327 0.3443 0.9355; 0.4193 0.6317 0.1019; 0.3463 0.5946 0.3438; 0.3765 0.6029 0.6067; 0.3693 0.5987 0.8625; 0.3238 0.8538 0.1614; 0.4199 0.8396 0.4177; 0.3128 0.8403 0.6556; 0.4232 0.8529 0.9024; 0.6288 0.1556 0.1241; 0.6142 0.1514 0.3735; 0.6302 0.1484 0.6252; 0.6007 0.1411 0.8750; 0.5714 0.4165 0.1789; 0.6825 0.4114 0.4295; 0.5641 0.4127 0.6792; 0.6867 0.4093 0.9230; 0.6566 0.6457 0.1243; 0.6093 0.6456 0.3743; 0.6298 0.6430 0.6223; 0.6191 0.6538 0.8731; 0.5692 0.9108 0.1721; 0.6752 0.9121 0.4237; 0.5655 0.9063 0.6693; 0.6810 0.9148 0.9324; 0.8801 0.1078 0.1214; 0.8662 0.1048 0.3755; 0.8826 0.1045 0.6241; 0.8421 0.1279 0.8596; 0.8276 0.3533 0.1681; 0.9267 0.3418 0.4223; 0.8192 0.3425 0.6757; 0.9344 0.3465 0.9306; 0.9107 0.6269 0.1304; 0.8652 0.6158 0.3778; 0.8817 0.6045 0.6249; 0.8686 0.6163 0.8803; 0.8213 0.8474 0.1864; 0.9254 0.8464 0.4370; 0.8139 0.8402 0.6832; 0.9363 0.8684 0.9231"}}, "notes_on_the_results": {"doubts": ["The cell that is listed as the monoclinic phase is strongly distorted, and lies 33% of the way to the tetragonal phase.", "The cell that is listed as tetragonal is so only on average. It has distorted with the cell's own period, and only 40% of the Hf and Zr that could have eight bonds keep them. An undistorted tetragonal phase would lie higher."]}, "run_times": ["one phase's search with PET-MAD, and its r²SCAN+rVV10 relaxations in our DFT code, 5 runs (96 atoms): 204 to 823 s each on 4 vCPUs (AMD EPYC).", "one phase's search with PET-MAD, and its r²SCAN+rVV10 relaxations in our DFT code, 5 runs (96 atoms): 282 to 672 s each on 8 vCPUs (AMD EPYC).", "tighter r²SCAN+rVV10 relaxations of the phases in our DFT code, 6 runs (96 atoms): 91 to 231 s each on 8 vCPUs (Intel Xeon).", "one phase's r²SCAN+rVV10 relaxations in our DFT code as a clamped film, with starts and steps from PET-MAD, 5 runs (96 atoms): 233 to 689 s each on 8 vCPUs (Intel Xeon).", "r²SCAN+rVV10 single points in our DFT code, with a search for lower electronic states and Bader charges (96 atoms): 2,173 s on 8 vCPUs (Intel Xeon).", "the phases, bands and saddle relaxed again in r²SCAN, in our DFT code, with steps from PET-MAD (96 atoms): 3,946 s on 8 vCPUs (Intel Xeon).", "tighter r²SCAN relaxations of the phases in our DFT code (96 atoms): 258 s on 8 vCPUs (AMD EPYC).", "r²SCAN single points in our DFT code, with a search for lower electronic states (96 atoms): 877 s on 8 vCPUs (AMD EPYC).", "the phases, bands and saddle relaxed again in PBEsol, in our DFT code, with steps from PET-MAD (96 atoms): 7,035 s on 8 vCPUs (Intel Xeon).", "tighter PBEsol relaxations of the phases in our DFT code (96 atoms): 335 s on 8 vCPUs (AMD EPYC).", "PBEsol single points in our DFT code, with a search for lower electronic states (96 atoms): 245 s on 8 vCPUs (AMD EPYC 9755).", "the phases, bands and saddle relaxed again in LDA, in our DFT code, with steps from PET-MAD (96 atoms): 4,382 s on 8 vCPUs (Intel Xeon).", "tighter LDA relaxations of the phases in our DFT code (96 atoms): 392 s on 8 vCPUs (Intel Xeon).", "LDA single points in our DFT code, with a search for lower electronic states (96 atoms): 558 s on 8 vCPUs (Intel Xeon).", "HSE06 single points in our DFT code, with a search for lower electronic states (96 atoms): 6,836 s on 16 vCPUs (Intel Xeon)."]}